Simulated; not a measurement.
{"formula": "Sc3RuZn2", "space_group": "Cmmm", "property": "relaxed structure and formation energy", "method": {"name": "r²SCAN", "program": "dft", "known_error": "On alloys and other crystals with few anions or none in our tests, it missed measured formation enthalpies by 0.05 eV per atom and volumes by 1.5% on average. Its competing phases and elements may have used any of our builds. Put on one zero, their energies agreed within 0.13 meV per atom in nine of ten, but about one magnetic run in fifty ended in another state."}, "notes": ["A learned potential took the relaxation's first steps, and DFT finished it. No distortion of lower symmetry was looked for, except any that an order of spins or orbitals brings, so the crystal may be unstable against one.", "The hull is built from a list of measured and predicted phases of these elements, in the same method. Most of those were relaxed by a learned potential and then loosely by DFT, which in a few left the potential's cell as it was.", "In our tests the cohesive energies of 22 transition metals missed by 0.4 eV per atom on average, and a compound carries its elements' errors in proportion.", "The states at the Fermi level are averaged over about 0.1 eV.", "A label such as Sc1 counts that element's sites, in the structure's order.", "The formation energy is relative to hcp Sc (ferromagnetic in r²SCAN, unlike the real metal; the moments lower that metal by about 40 meV per Sc atom), hcp Ru and hcp Zn.", "Our list of phases has no other structure of this formula, so none was compared."], "values": {"formation_energy_eV_per_atom": -0.512, "energy_above_hull_meV_per_atom": 1, "cohesive_energy_eV_per_atom": 4.07, "band_gap_eV": 0.0, "states_at_fermi_level_per_eV_per_atom": 0.43, "unenhanced_sommerfeld_coefficient_mJ_per_K2_per_mol_of_atoms": 1.0, "density_g_per_cm3": 5.72, "volume_Å3_per_atom": 17.73, "magnetic_order": "none", "dimensions_of_bonding": 3, "is_polar": false, "nearest_neighbours_Å": {"Sc–Ru": 2.73, "Sc–Zn": 2.86}, "neighbours": {"Sc1": "4 Ru at 2.85 Å, 4 Zn at 2.86 Å and 6 Sc (4 at 3.19 and 2 at 3.28 Å)", "Sc2": "2 Ru at 2.73 Å, 6 Zn (4 at 2.86 and 2 at 2.93 Å) and 6 Sc (2 at 3.19, 2 at 3.28 and 2 at 3.48 Å)", "Ru": "8 Sc (4 at 2.73 and 4 at 2.85 Å), 2 Ru at 3.28 Å and 4 Zn at 3.30 Å", "Zn": "8 Sc (6 at 2.86 and 2 at 2.93 Å), 4 Zn (2 at 3.25 and 2 at 3.28 Å) and 2 Ru at 3.30 Å"}, "lowest_mixture_of_other_formulas": [{"formula": "Sc2RuZn", "space_group": "P4/mmm", "share_of_atoms": 0.5, "formation_energy_eV_per_atom": -0.561, "structure_is_by_analogy": true}, {"formula": "Sc6RuZn5", "space_group": "Cmmm", "share_of_atoms": 0.5, "formation_energy_eV_per_atom": -0.465, "structure_is_from": "Alexandria"}], "energy_above_that_mixture_meV_per_atom": 1}, "structure": {"cell": {"a": 4.664, "b": 13.89, "c": 3.284}, "sites": [["Sc", "2a", 0, 0, 0], ["Sc", "4i", 0, 0.343, 0], ["Ru", "2c", 0.5, 0, 0.5], ["Zn", "4j", 0, 0.1685, 0.5]], "relaxed_in": "r²SCAN", "before_relaxation": {"source": "a calculated one from the Alexandria database", "space_group": "Cmmm", "cell": {"a": 4.701, "b": 14.004, "c": 3.285}, "sites": [["Sc", "2a", 0, 0, 0], ["Sc", "4i", 0, 0.3438, 0], ["Ru", "2c", 0.5, 0, 0.5], ["Zn", "4j", 0, 0.1708, 0.5]]}}, "notes_on_the_results": {"notes": ["The relaxed crystal is itself among the listed phases, one from Alexandria.", "No lower state came from starting with parallel spins."]}, "run_times": {"relaxation_and_ground_state": ["The learned potential PET-MAD, first guess at the structure, which DFT may not use (6 atoms): 17 s on 4 vCPUs (AMD EPYC).", "r²SCAN single point, 5 runs (6 atoms): from 6 s (288 k-points, light settings) to 14 s (288 k-points, spin-polarised, light settings) on 4 vCPUs (AMD EPYC), summing to 55 s.", "r²SCAN relaxation (6 atoms, 360 k-points, 4 steps): 12 s on 4 vCPUs (AMD EPYC).", "r²SCAN relaxation (6 atoms, 864 k-points, 4 steps): 11 s on 16 vCPUs (AMD EPYC).", "r²SCAN single point with band energies (6 atoms, 384 k-points, bands at 318 k-points): 7 s on 16 vCPUs (AMD EPYC).", "Together these used 10 vCPU-minutes."]}}